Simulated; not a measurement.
{"formula": "La4CoSnSb", "space_group": "Cmcm", "property": "relaxed structure and formation energy", "method": {"name": "r²SCAN", "program": "dft", "known_error": "On alloys and other crystals with few anions or none in our tests, it missed measured formation enthalpies by 0.05 eV per atom and volumes by 1.5% on average. Its competing phases and elements may have used any of our builds. Put on one zero, their energies agreed within 0.13 meV per atom in nine of ten, but about one magnetic run in fifty ended in another state."}, "notes": ["A learned potential took the relaxation's first steps, and DFT finished it. No distortion of lower symmetry was looked for, except any that an order of spins or orbitals brings, so the crystal may be unstable against one.", "The values with spin–orbit coupling rest on a further run, with no atom moved. All the others leave it out.", "The hull is built from a list of measured and predicted phases of these elements, in the same method. Most of those were relaxed by a learned potential and then loosely by DFT, which in a few left the potential's cell as it was.", "In our tests the cohesive energies of 22 transition metals missed by 0.4 eV per atom on average, and a compound carries its elements' errors in proportion.", "The states at the Fermi level are averaged over about 0.1 eV.", "A label such as La1 counts that element's sites, in the structure's order.", "Our list of phases has no other structure of this formula, so none was compared.", "r²SCAN puts the magnetic metals Cr, Fe and Co too low in energy beside many of their compounds, so one that has been made can seem unstable, most of all where that element is among its competing phases. In our tests, the formation energies of CoSb, Co₂P, Zr₂Co, HfCo₂, FeGe, FeSi and Cr₃Si lay about 0.1 to 0.2 eV per atom above measured ones, but those of Pt's alloys with Cr or Fe (CrPt₃, FePt, FePt₃ and Fe₃Pt) lay about as far below. r²SCAN puts grey tin, the reference for Sn, about 0.1 eV per atom too far below white tin, the metal (against the real difference in Mehl et al., arXiv:2010.07168). So a metal's formation energy can be about 0.1 eV too high for each Sn atom, as our fit to measured intermetallics also finds, with a wide scatter. That changes its energy above the hull only where elemental Sn is a competing phase."], "structure": {"cell": {"a": 7.057, "b": 17.707, "c": 7.064}, "sites": [["La", "4c", 0, 0.0756, 0.25], ["La", "4c", 0, 0.4218, 0.25], ["La", "8d", 0.25, 0.25, 0], ["Co", "4c", 0, 0.251, 0.25], ["Sn", "4c", 0, 0.8908, 0.25], ["Sb", "4c", 0, 0.6089, 0.25]], "relaxed_in": "r²SCAN", "before_relaxation": {"source": "a calculated one from the Alexandria database", "space_group": "Cmcm", "cell": {"a": 7.098, "b": 17.597, "c": 7.103}, "sites": [["La", "4c", 0, 0.0755, 0.25], ["La", "4c", 0, 0.4226, 0.25], ["La", "8d", 0.25, 0.25, 0], ["Co", "4c", 0, 0.251, 0.25], ["Sn", "4c", 0, 0.8899, 0.25], ["Sb", "4c", 0, 0.6097, 0.25]]}}, "values": {"formation_energy_eV_per_atom": -0.767, "energy_above_hull_meV_per_atom": 28, "cohesive_energy_eV_per_atom": 4.52, "band_gap_eV": 0.0, "states_at_fermi_level_per_eV_per_atom": 0.46, "unenhanced_sommerfeld_coefficient_mJ_per_K2_per_mol_of_atoms": 1.1, "density_g_per_cm3": 6.43, "volume_Å3_per_atom": 31.52, "magnetic_order": "none", "formation_energy_with_spin_orbit_eV_per_atom": -0.768, "band_gap_with_spin_orbit_eV": 0.0, "states_at_fermi_level_with_spin_orbit_per_eV_per_atom": 0.47, "dimensions_of_bonding": 3, "is_polar": false, "nearest_neighbours_Å": {"La–Co": 2.5, "La–Sn": 3.27, "La–Sb": 3.31}, "neighbours": {"La1": "1 Co at 3.11 Å, 3 Sn (1 at 3.27 and 2 at 3.58 Å), 2 Sb at 3.58 Å and 4 La at 3.97 Å", "La2": "1 Co at 3.02 Å, 3 Sb (1 at 3.31 and 2 at 3.57 Å), 2 Sn at 3.57 Å and 4 La at 3.93 Å", "La3": "2 Co at 2.50 Å (180° apart), 2 Sn at 3.53 Å, 8 La (4 at 3.53, 2 at 3.93 and 2 at 3.97 Å) and 2 Sb at 3.53 Å", "Co": "6 La (4 at 2.50, 1 at 3.02 and 1 at 3.11 Å) [octahedron, uneven bonds]", "Sn": "9 La at 3.27 to 3.58 Å", "Sb": "9 La at 3.31 to 3.58 Å"}, "lowest_mixture_of_other_formulas": [{"formula": "La5CoSb2", "space_group": "Pbam", "share_of_atoms": 0.571, "formation_energy_eV_per_atom": -0.841, "structure_is_by_analogy": true}, {"formula": "La4Sn3", "space_group": "I-43d", "share_of_atoms": 0.286, "formation_energy_eV_per_atom": -0.931, "structure_is_by_analogy": true}, {"formula": "La5CoSn2", "space_group": "Pbam", "share_of_atoms": 0.082, "formation_energy_eV_per_atom": -0.593, "structure_is_by_analogy": true}, {"formula": "Co", "share_of_atoms": 0.061}], "energy_above_that_mixture_meV_per_atom": 28}, "notes_on_the_results": {"notes": ["The formation energy is relative to double hcp La, ferromagnetic fcc Co (lower in r²SCAN than its usual form), grey Sn and rhombohedral Sb.", "No lower state came from starting with parallel or opposed spins."]}, "run_times": {"relaxation_and_ground_state": ["The learned potential PET-OMat, first guess at the structure, which DFT may not use (14 atoms): 10 s on 4 vCPUs (AMD EPYC).", "r²SCAN single point, 8 runs (14 atoms): from 22 s (72 k-points, light settings) to 67 s (72 k-points, spin-polarised, light settings) on 4 vCPUs (AMD EPYC), summing to 6.0 min.", "r²SCAN single point, 3 runs: from 19 s (14 atoms, 200 k-points) to 32 s (28 atoms, 36 k-points, spin-polarised, light settings) on 16 vCPUs (AMD EPYC), summing to 79 s.", "r²SCAN relaxation (14 atoms, 120 k-points, 5 steps): 24 s on 16 vCPUs (AMD EPYC).", "r²SCAN single point with band energies (14 atoms, 120 k-points, bands at 110 k-points): 29 s on 16 vCPUs (AMD EPYC).", "r²SCAN single point with density of states (14 atoms, 48 k-points, 384-point k-mesh for the density of states): 15 s on 16 vCPUs (AMD EPYC).", "r²SCAN+SOC single point with density of states (14 atoms, 48 k-points, 384-point k-mesh for the density of states): 74 s on 16 vCPUs (AMD EPYC).", "Together these used 84 vCPU-minutes."]}}